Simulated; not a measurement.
{"material": "amorphous SiO₂/largely crystalline HfO₂ with an oxide layer of 50% B and 50% Mo", "family": "dipole layers between amorphous silica and largely crystalline hafnia", "design": {"dopant": "Mo", "codopant": "B", "share": 50}, "added_cations_1e14_per_cm2": {"B": 3.63, "Mo": 3.63}, "method": "Learned potentials made this structure. NEP89 quenched the two films, and PET-MAD relaxed them, and then, with every mass set to 25 u, melted the middle of the stack at 5000 K, held it at 3200 K for 4.5 ps, cooled it to 1400 K in 9 ps and then to 100 K, and relaxed it. r²SCAN at 500 eV (PAW, Γ point, dipole correction) then relaxed it for up to 12 steps, towards 0.12 eV/Å. Atoms tagged 0 stayed where the potentials put them, and those tagged 2 moved as one body. The undoped stacks' and crystalline oxides' values were calculated beforehand in the DFT code, with the same PAW files. A threshold shift is the vacuum step of a blank, which is the same stack with a layer of HfO₂, less this stack's.", "check_against_measurements": "This method missed its check: for six elements, differences between mean shifts were 0.32 V off, where 0.25 was allowed and predicting no change gives 0.44. That supports a large change's direction, and not its size. The other quantities are unchecked. No measured shift was compared for B. No measured shift was compared for Mo.", "limits": "There is no silicon channel, gate metal or fixed charge, and the layer was put at the interface by hand. The potentials have no explicit long-range electrostatics. PET-MAD's energies favour large dipoles more than r²SCAN's do, so it probably exaggerates differences between layers. The slab's free faces can set its gap. The melt's height is fixed by an assumed volume for each oxide, which the added thickness mostly repeats.", "note": "This is one small glass. Its step scatters from glass to glass by 0.6 to 1.2 V, depending on the layer, so only the mean of many is a prediction. A state's shares are as the DFT code divides it among the atoms, and another division would give other shares.", "zero_of_the_shifts": "The blank only adds HfO₂ to HfO₂, which should shift nothing, yet its vacuum step lies 0.26 ± 0.05 V from that of the stack with no layer, for an unknown cause. So the zero of these shifts is unsure by about that much, and those from the blank were mostly more negative than the measured ones. This layer's mean shift is negative from the blank and positive from the stack with no layer, so the calculation doesn't show which way it moves a threshold.", "threshold_shift_of_all_cells_V": {"mean": -0.224, "standard_error": 0.072, "cells": 122, "mean_from_the_stack_with_no_layer": 0.048}, "r2SCAN": {"vacuum_step_hafnia_less_silica_eV": -1.839, "slab_gap_eV": 2.602, "highest_filled_state_shares": {"Si": 0.0, "O": 0.97, "Hf": 0.0, "B": 0.0, "Mo": 0.02}, "lowest_empty_state_shares": {"Si": 0.0, "O": 0.34, "Hf": 0.04, "B": 0.02, "Mo": 0.6}, "threshold_shift_V": 0.359, "largest_force_left_eV_per_angstrom": 0.378, "dopants": {"B": {"effective_coordination_number": 2.97, "oxygen_bond_angstrom": 1.373, "share_of_its_oxygens_on_Si": 0.36, "share_of_its_oxygens_on_Hf": 0.36}, "Mo": {"effective_coordination_number": 3.9, "oxygen_bond_angstrom": 1.784, "share_of_its_oxygens_on_Si": 0.12, "share_of_its_oxygens_on_Hf": 0.53}}, "Si_O_Si_bridges": 45, "oxygens_on_one_Si": 6, "O_O_bonds": 0}, "structure_from_the_learned_potentials": {"cell_angstrom": [10.5, 10.5, 30.0], "elements": "Si O Si O O O O O O Si O O Si O O O Si O O O Si O O O Si O O O O O Si O Si Si Si Si Si Si O O O O O Si Si O O O Si O O Si O Si Si O O Si O Si O O O O Si O O O O O Si O O Hf O O O O O O O O Hf Hf O Hf O O Hf O O O O O O O O O Hf Hf Hf Hf Hf Hf Hf O Hf O O O O O Hf Hf Hf Hf O O O Hf O O O Hf O O O Hf O O O O O Hf Hf O O O O Hf O Hf O O O O O O O O O B B O O O O B O B Mo Mo Mo Mo O O O O O O", "tags": "00101001100001000111111100000101000011100011011011010110011001000110111021122122111211212121211222121211122111121121221122221122221212211212122111111111111111111111111111", "positions_angstrom": [[4.132, 8.754, 6.046], [2.688, 8.373, 5.344], [8.026, 10.036, 12.61], [7.721, 10.191, 6.407], [8.588, 8.62, 12.156], [3.812, 10.216, 6.653], [1.936, 1.716, 6.164], [4.027, 2.88, 10.265], [3.719, 9.146, 12.399], [5.612, 3.394, 6.757], [0.353, 2.418, 8.254], [10.269, 0.332, 6.76], [8.254, 7.881, 8.581], [9.226, 2.869, 10.434], [8.756, 3.938, 8.016], [3.432, 5.638, 8.464], [9.342, 2.672, 8.847], [1.602, 2.743, 10.473], [1.839, 7.381, 12.134], [6.381, 2.274, 10.886], [3.362, 7.762, 11.69], [5.772, 4.805, 10.684], [8.312, 3.307, 12.908], [1.248, 6.284, 9.866], [0.407, 1.832, 6.715], [3.043, 1.366, 8.433], [9.001, 9.326, 8.564], [4.945, 4.82, 6.334], [0.233, 7.231, 5.665], [8.954, 0.776, 12.149], [9.237, 6.753, 6.104], [3.38, 7.839, 10.06], [8.638, 3.799, 6.389], [2.546, 6.866, 9.089], [3.883, 5.871, 6.909], [1.753, 7.31, 6.191], [0.874, 6.274, 11.438], [6.017, 1.372, 12.204], [2.754, 0.466, 10.783], [9.83, 2.774, 5.888], [2.514, 5.866, 6.014], [5.71, 3.415, 8.362], [0.192, 2.541, 12.605], [1.469, 3.291, 11.991], [7.04, 8.724, 6.188], [5.283, 4.7, 13.377], [7.834, 9.946, 14.222], [8.46, 1.379, 8.369], [5.521, 3.363, 9.988], [6.596, 10.372, 11.95], [4.424, 7.41, 6.934], [8.355, 7.141, 11.564], [5.634, 8.903, 5.383], [5.708, 5.618, 12.094], [9.242, 2.359, 11.974], [9.16, 6.843, 7.727], [8.917, 5.226, 5.676], [2.837, 1.85, 9.94], [7.926, 7.294, 10.018], [3.354, 1.25, 6.865], [6.888, 8.104, 7.709], [9.795, 6.434, 11.694], [7.098, 3.296, 6.092], [4.581, 2.198, 6.353], [8.854, 0.055, 7.519], [2.197, 0.529, 13.459], [4.484, 1.174, 12.521], [1.863, 7.658, 7.811], [7.157, 6.341, 12.3], [4.51, 6.712, 12.093], [3.261, 0.172, 12.289], [8.114, 7.74, 5.441], [9.176, 1.57, 24.602], [9.654, 10.24, 20.573], [7.779, 4.876, 20.802], [6.367, 1.568, 24.652], [9.177, 5.072, 24.6], [8.224, 8.551, 21.023], [1.437, 3.319, 22.84], [3.932, 8.569, 24.603], [3.927, 4.328, 16.211], [2.79, 5.152, 21.022], [5.171, 6.195, 17.358], [10.471, 10.317, 24.229], [7.997, 1.554, 20.935], [4.028, 3.359, 20.583], [3.927, 1.575, 24.598], [6.532, 5.033, 18.659], [7.804, 1.57, 23.129], [5.316, 1.932, 20.088], [3.968, 6.818, 22.643], [6.581, 1.94, 13.634], [9.182, 8.571, 24.603], [2.414, 5.525, 14.226], [0.695, 10.084, 18.854], [3.924, 5.072, 24.604], [6.366, 5.068, 24.653], [3.962, 3.326, 22.643], [6.987, 1.275, 19.007], [5.221, 6.819, 24.229], [10.033, 6.706, 17.38], [2.555, 5.07, 23.127], [9.226, 3.288, 20.444], [9.858, 7.036, 20.604], [4.106, 6.81, 20.578], [6.687, 3.32, 22.84], [10.474, 6.819, 24.224], [3.191, 8.414, 17.767], [0.78, 7.042, 19.067], [0.272, 8.68, 21.056], [0.062, 1.681, 20.426], [9.213, 3.318, 22.646], [1.726, 5.206, 18.933], [1.65, 1.548, 19.178], [7.804, 5.07, 23.129], [7.131, 8.468, 19.148], [9.216, 10.318, 22.645], [1.117, 5.07, 24.65], [2.643, 3.339, 19.105], [4.158, 10.447, 20.457], [1.116, 1.568, 24.656], [6.373, 8.571, 24.654], [6.69, 10.318, 22.837], [5.216, 3.32, 24.227], [5.895, 10.051, 19.596], [8.426, 10.202, 19.012], [6.692, 6.821, 22.842], [5.224, 10.318, 24.227], [1.44, 10.32, 22.841], [3.966, 10.316, 22.646], [0.024, 4.842, 20.198], [9.216, 6.821, 22.643], [1.051, 2.018, 17.365], [2.559, 8.57, 23.129], [2.553, 1.57, 23.13], [2.86, 1.577, 21.037], [5.394, 4.884, 20.714], [1.443, 6.821, 22.835], [8.752, 7.142, 18.93], [10.467, 3.318, 24.229], [3.126, 0.268, 18.815], [7.808, 8.57, 23.13], [1.123, 8.568, 24.652], [3.274, 8.624, 20.89], [7.007, 0.066, 17.024], [8.884, 4.993, 17.126], [8.403, 2.896, 18.676], [5.89, 7.377, 20.223], [2.081, 0.149, 16.287], [6.424, 5.024, 16.164], [6.177, 7.781, 17.552], [6.602, 4.981, 20.032], [2.145, 1.826, 13.898], [9.665, 0.284, 16.186], [4.522, 6.796, 15.469], [3.641, 6.031, 18.718], [6.327, 2.562, 17.492], [7.58, 2.803, 13.953], [1.292, 4.851, 11.999], [1.545, 1.464, 16.256], [3.988, 5.247, 14.736], [7.495, 3.845, 16.917], [8.272, 9.85, 16.017], [1.782, 9.326, 17.531], [7.927, 3.053, 15.268], [0.748, 8.224, 16.605], [1.681, 2.174, 15.113], [2.594, 2.854, 13.072], [0.951, 5.316, 17.193], [8.678, 8.156, 16.414]]}, "structure_after_r2SCAN": {"cell_angstrom": [10.5, 10.5, 30.0], "elements": "Si O Si O O O O O O Si O O Si O O O Si O O O Si O O O Si O O O O O Si O Si Si Si Si Si Si O O O O O Si Si O O O Si O O Si O Si Si O O Si O Si O O O O Si O O O O O Si O O Hf O O O O O O O O Hf Hf O Hf O O Hf O O O O O O O O O Hf Hf Hf Hf Hf Hf Hf O Hf O O O O O Hf Hf Hf Hf O O O Hf O O O Hf O O O Hf O O O O O Hf Hf O O O O Hf O Hf O O O O O O O O O B B O O O O B O B Mo Mo Mo Mo O O O O O O", "tags": "00101001100001000111111100000101000011100011011011010110011001000110111021122122111211212121211222121211122111121121221122221122221212211212122111111111111111111111111111", "positions_angstrom": [[4.132, 8.754, 6.046], [2.688, 8.373, 5.344], [8.224, 10.047, 12.621], [7.721, 10.191, 6.407], [8.764, 8.636, 12.119], [3.812, 10.216, 6.653], [1.936, 1.716, 6.164], [4.072, 2.874, 10.286], [3.855, 9.08, 12.382], [5.612, 3.394, 6.757], [0.353, 2.418, 8.254], [10.269, 0.332, 6.76], [8.254, 7.881, 8.581], [9.278, 2.898, 10.429], [8.756, 3.938, 8.016], [3.432, 5.638, 8.464], [9.342, 2.672, 8.847], [1.637, 2.658, 10.51], [1.93, 7.353, 12.156], [6.431, 2.208, 10.878], [3.451, 7.705, 11.681], [5.896, 4.751, 10.712], [8.342, 3.35, 12.858], [1.255, 6.297, 9.878], [0.407, 1.832, 6.715], [3.043, 1.366, 8.433], [9.001, 9.326, 8.564], [4.945, 4.82, 6.334], [0.233, 7.231, 5.665], [9.098, 0.811, 12.128], [9.237, 6.753, 6.104], [3.41, 7.82, 10.053], [8.638, 3.799, 6.389], [2.546, 6.866, 9.089], [3.883, 5.871, 6.909], [1.753, 7.31, 6.191], [0.961, 6.247, 11.464], [6.133, 1.34, 12.241], [2.902, 0.42, 10.771], [9.83, 2.774, 5.888], [2.514, 5.866, 6.014], [5.71, 3.415, 8.362], [0.234, 2.646, 12.661], [1.559, 3.268, 12.012], [7.04, 8.724, 6.188], [5.544, 4.726, 13.43], [8.167, 9.941, 14.244], [8.46, 1.379, 8.369], [5.577, 3.328, 10.0], [6.759, 10.351, 12.039], [4.424, 7.41, 6.934], [8.47, 7.151, 11.564], [5.634, 8.903, 5.383], [5.837, 5.609, 12.099], [9.32, 2.409, 11.972], [9.16, 6.843, 7.727], [8.917, 5.226, 5.676], [2.9, 1.822, 9.954], [8.002, 7.292, 10.029], [3.354, 1.25, 6.865], [6.888, 8.104, 7.709], [9.88, 6.386, 11.736], [7.098, 3.296, 6.092], [4.581, 2.198, 6.353], [8.854, 0.055, 7.519], [2.301, 0.446, 13.429], [4.608, 1.097, 12.56], [1.863, 7.658, 7.811], [7.251, 6.396, 12.302], [4.589, 6.635, 12.04], [3.39, 0.105, 12.276], [8.114, 7.74, 5.441], [9.782, 1.539, 24.615], [10.286, 10.194, 20.604], [8.381, 4.875, 20.831], [6.973, 1.536, 24.665], [9.782, 5.041, 24.612], [8.756, 8.481, 20.998], [2.043, 3.288, 22.853], [4.538, 8.537, 24.616], [4.157, 3.714, 15.893], [3.37, 5.098, 21.05], [5.743, 6.526, 17.558], [11.077, 10.286, 24.242], [8.608, 1.534, 20.962], [4.644, 3.337, 20.6], [4.533, 1.544, 24.611], [7.118, 5.05, 18.705], [8.41, 1.538, 23.142], [5.945, 1.929, 20.134], [4.574, 6.787, 22.656], [6.688, 1.953, 13.662], [9.788, 8.54, 24.616], [2.733, 5.395, 14.269], [1.402, 9.97, 18.874], [4.53, 5.041, 24.616], [6.972, 5.037, 24.666], [4.568, 3.295, 22.656], [7.612, 1.302, 19.016], [5.827, 6.788, 24.242], [10.605, 6.656, 17.34], [3.161, 5.039, 23.14], [9.819, 3.231, 20.456], [10.395, 6.96, 20.586], [4.653, 6.742, 20.576], [7.293, 3.288, 22.852], [11.08, 6.788, 24.237], [4.003, 8.417, 17.83], [1.331, 6.952, 19.078], [0.831, 8.593, 21.064], [0.678, 1.624, 20.428], [9.819, 3.287, 22.658], [2.256, 5.12, 18.952], [2.281, 1.494, 19.19], [8.41, 5.038, 23.142], [7.796, 8.533, 19.02], [9.822, 10.286, 22.658], [1.723, 5.039, 24.663], [3.252, 3.282, 19.128], [4.802, 10.422, 20.476], [1.722, 1.537, 24.669], [6.979, 8.54, 24.667], [7.296, 10.287, 22.85], [5.822, 3.288, 24.24], [6.557, 10.054, 19.64], [9.099, 10.211, 19.031], [7.298, 6.789, 22.855], [5.83, 10.286, 24.24], [2.046, 10.288, 22.854], [4.572, 10.285, 22.659], [0.598, 4.8, 20.273], [9.822, 6.79, 22.656], [1.553, 1.934, 17.436], [3.165, 8.539, 23.142], [3.159, 1.539, 23.142], [3.492, 1.546, 21.058], [5.993, 4.94, 20.773], [2.049, 6.79, 22.848], [9.325, 7.101, 18.888], [11.073, 3.287, 24.242], [3.795, 0.256, 18.836], [8.414, 8.538, 23.143], [1.729, 8.537, 24.665], [3.895, 8.598, 20.922], [7.724, 0.157, 17.078], [9.283, 5.062, 16.977], [8.978, 2.926, 18.703], [6.273, 7.358, 19.686], [2.65, 0.115, 16.335], [6.641, 5.088, 16.327], [6.975, 7.978, 17.3], [7.2, 4.979, 20.067], [2.298, 1.74, 13.885], [10.244, 0.37, 15.921], [4.657, 6.554, 15.867], [4.116, 5.978, 18.759], [6.832, 2.583, 17.592], [7.66, 2.862, 13.946], [1.476, 4.84, 11.98], [1.983, 1.384, 16.293], [4.271, 5.062, 14.866], [7.84, 3.955, 16.942], [8.873, 9.892, 15.956], [2.515, 9.253, 17.565], [8.046, 3.179, 15.232], [1.526, 8.102, 16.676], [1.919, 2.062, 15.131], [2.692, 2.764, 13.037], [1.436, 5.19, 17.229], [9.458, 8.254, 16.381]]}, "run_times": ["melt and quench of 2 cells with the learned potential PET-MAD, 64 runs (170 atoms): 2,168 to 5,358 s each on 4 vCPUs (AMD EPYC, Intel Xeon).", "r²SCAN relaxation, 128 runs (170 atoms): 112 to 1,341 s each on 16 vCPUs (AMD EPYC, Intel Xeon).", "HSE06 single point, 4 runs (170 atoms): 652 to 922 s each on 16 vCPUs (AMD EPYC, Intel Xeon)."]}